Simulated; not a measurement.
{"formula": "BeSnF4", "space_group": "P2_1/m", "property": "refractive index and optical absorption", "method": {"name": "r²SCAN+rVV10 by independent particles, moved to HSE06's gap, without excitons, local fields, phonons or spin–orbit coupling", "program": "dft", "known_error": "In our tests on 54 crystals with direct gaps over 1.2 eV, it missed the refractive index measured below the gap by 3% on average, while Abbe numbers were about a quarter too high, and absorption near the edge was often only half the measured."}, "notes": ["Local fields would lower the index and the absorption most for light polarised perpendicular to its layers. In our tests on four layered semiconductors, that index less the one within the layers was 0.2 to 0.6 too high, so a large birefringence may be half the real one, and a small one many times too small or of the wrong sign.", "The onsets rest on HSE06's gap, which is too narrow in such halides, and leave out excitons, which lower a real edge and so take back part of that error. In our tests on five, that gap lay from 1.5 eV under the measured edge of absorption to 0.3 above it.", "Coordinates of k are in the reciprocal axes of the conventional cell.", "The remaining notes are on the crystal's structure and ground state.", "The gap of a halide in r²SCAN+rVV10 is typically 25 to 35% too narrow, by our tests."], "structure": {"cell": {"a": 4.805, "b": 6.857, "c": 5.057, "beta": 94.58}, "sites": [["Be", "2e", 0.2317, 0.25, 0.0965], ["Sn", "2e", 0.7281, 0.25, 0.6254], ["F", "2e", 0.3494, 0.25, 0.8157], ["F", "2e", 0.9088, 0.25, 0.0338], ["F", "4f", 0.3298, 0.0708, 0.2628]], "relaxed_in": "r²SCAN+rVV10", "starting_structure": "a calculated one from the Alexandria database"}, "values": {"refractive_index_at_long_wavelengths": 1.63, "electronic_permittivity": 2.64, "refractive_index_at_589_nm": 1.65, "refractive_index_at_589_nm_by_polarisation": {"at 28° from c": 1.62, "along b": 1.66, "at 32° from a": 1.67}, "birefringence_at_long_wavelengths": 0.047, "birefringence_at_589_nm": 0.054, "abbe_number": 34, "onset_of_direct_absorption_at_1_per_μm_eV": 6.0, "onset_above_band_gap_eV": 0.36, "onset_of_direct_absorption_at_10_per_μm_eV": 6.06, "direct_absorption_at_589_nm_per_μm": 0, "efficiency_of_an_ideal_solar_cell_0.5_μm_thick_by_direct_absorption_percent": 0.0}, "ground_state": {"method": "r²SCAN+rVV10", "program": "dft", "energy_above_hull_meV_per_atom": 10, "magnetic_order": "none"}, "notes_on_the_results": {"notes": ["Every transition is moved up by 0.81 eV, which makes the least direct gap 5.83 eV, as in HSE06. The band gap in HSE06 is 5.64 eV, and without phonons nothing is absorbed between the two.", "The transition across r²SCAN+rVV10's least direct gap, at the zone-boundary point k = (0, 0, 0.5), is forbidden or nearly so: its Kane energy 2|p|²/m is under 0.01 eV. The first transition at that point whose mean Kane energy is 1 eV or more lies 0.35 eV higher.", "Some polarisation reaches 1 per μm at 5.88 eV, and at 6.09 eV all of them do, a spread of 0.21 eV. The first polarisation lies along b and the last along c, 90° apart.", "Up to 13 eV, the mean ε₂, smoothed by 0.1 eV, has peaks of 4.0 at 6.5 eV, 2.0 at 9.2 eV and 1.5 at 10.9 eV."]}, "run_times": {"this_property": ["HSE06 single point with band energies (12 atoms, 45 k-points, bands at 8 k-points): 7 s on 16 vCPUs (AMD EPYC).", "r²SCAN+rVV10 single point with independent-particle optics (12 atoms, 96 k-points, 24-point k-mesh for the optics, 81 bands, k·p interpolation between the k-points): 49 s on 4 vCPUs (Intel Xeon).", "r²SCAN+rVV10 single point with independent-particle optics (12 atoms, 96 k-points, 1 k-point for the optics, 24 empty bands): 20 s on 4 vCPUs (Intel Xeon).", "Together these used 6.5 vCPU-minutes."]}}